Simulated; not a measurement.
{"formula": "K2Co2F7", "space_group": "Ama2", "property": "band gap", "method": {"name": "HSE06, without phonons or spin–orbit coupling", "program": "dft", "known_error": "In our tests on 44 magnetic insulators of 3d metals, HSE06 missed the measured gap, mostly an edge of absorption, by 0.7 eV on average, and was usually too wide."}, "notes": ["Whether the gap is direct is judged in the zone of the magnetic cell, which is twice as large as the crystal's primitive cell and folds its bands.", "The remaining notes are on the crystal's structure and ground state.", "r²SCAN+U can choose the wrong magnetic order, or give one to a crystal that really has none.", "With a U, an order of the d orbitals can distort a crystal far more than it really does."], "values": {"band_gap_eV": 1.94, "gap_type": "indirect, but nearly direct", "least_direct_gap_eV": 1.96, "sizes_of_the_largest_moments_within_atomic_spheres_μB": {"Co": 3.15, "F": 0.14}}, "structure": {"cell": {"a": 5.822, "b": 26.449, "c": 4.026}, "sites": [["K", "4b", 0.25, 0.0511, 0], ["K", "4b", 0.25, 0.2978, 0.4984], ["Co", "4b", 0.25, 0.1583, 0.4979], ["Co", "4b", 0.25, 0.4448, 0.0038], ["F", "4a", 0, 0, 0.505], ["F", "4b", 0.25, 0.1558, 0.9979], ["F", "4b", 0.25, 0.4465, 0.5028], ["F", "8c", 0.0181, 0.1058, 0.4974], ["F", "8c", 0.0202, 0.206, 0.4982]], "relaxed_in": "r²SCAN+U (U = 2.3 eV on Co)", "starting_structure": "a calculated one from the Alexandria database"}, "ground_state": {"method": "r²SCAN+U", "program": "dft", "energy_above_hull_meV_per_atom": 18, "band_gap_eV": 0.9, "magnetic_order": "antiferromagnetic"}, "notes_on_the_results": {"notes": ["The remaining notes are on the crystal's structure and ground state.", "The crystal's structure is within 0.1 Å of space group Cmcm.", "The crystal's relaxation began in space group Cmcm with 22 atoms in the primitive cell, and didn't keep that symmetry."]}, "run_times": {"this_property": ["HSE06 single point with band energies (44 atoms, 12 k-points, bands at 6 k-points, spin-polarised): 2.7 min on 32 vCPUs (AMD EPYC)."]}}